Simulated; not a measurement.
{"formula": "Ta3NbV4O20", "space_group": "Pm", "property": "spin–orbit splittings at the band edges", "method": {"name": "r²SCAN with spin–orbit coupling", "program": "dft", "known_error": "In our tests on 11 semiconductors with no atom heavier than tellurium, r²SCAN's split-off energies were typically 5% under the measured ones (in Carrier and Wei, arXiv:cond-mat/0403409), while its gaps are usually too narrow, and its spin splittings have had only one test against measurement (Sakano et al., arXiv:1205.3005)."}, "notes": ["The bands, and so the gap, were made self-consistent with spin–orbit coupling, with no atom moved.", "Coordinates of k are in the reciprocal axes of the conventional cell.", "The remaining notes are on the crystal's structure and ground state.", "In our tests on thirteen oxides of pentavalent V, the gap in r²SCAN was from 13% narrower than the measured one to 30% wider, and more often wider."], "values": {"r²SCAN_gap_without_the_coupling_eV": 2.49, "r²SCAN_gap_with_the_coupling_eV": 2.48, "valence_top_at": "zone-boundary point k = (0.5, 0, −0.5)", "conduction_bottom_at": "Γ", "valence_spin_splitting_meV": 0, "valence_spin_splitting_coefficient_α_eV_Å": "under 0.05", "conduction_spin_splitting_meV": 0, "conduction_spin_splitting_coefficient_α_eV_Å": "under 0.05"}, "structure": {"cell": {"a": 6.975, "b": 5.552, "c": 11.898, "beta": 90.06}, "sites": [["Ta", "1a", 0, 0, 0], ["Ta", "1a", 0.1834, 0, 0.5006], ["Ta", "1b", 0.498, 0.5, 0.6179], ["Nb", "1b", 0.6863, 0.5, 0.1178], ["V", "1a", 0.3704, 0, 0.2138], ["V", "1a", 0.8108, 0, 0.7136], ["V", "1b", 0.3107, 0.5, 0.9049], ["V", "1b", 0.8698, 0.5, 0.4054], ["O", "1a", 0.0179, 0, 0.6369], ["O", "1a", 0.1627, 0, 0.1357], ["O", "1a", 0.3119, 0, 0.3552], ["O", "1a", 0.8668, 0, 0.8549], ["O", "1b", 0.3692, 0.5, 0.7643], ["O", "1b", 0.5161, 0.5, 0.9826], ["O", "1b", 0.6619, 0.5, 0.4818], ["O", "1b", 0.8139, 0.5, 0.264], ["O", "2c", 0.1815, 0.2503, 0.9351], ["O", "2c", 0.3401, 0.2501, 0.5598], ["O", "2c", 0.4982, 0.2486, 0.1834], ["O", "2c", 0.6828, 0.2496, 0.6825], ["O", "2c", 0.84, 0.2501, 0.0591], ["O", "2c", 0.9975, 0.2505, 0.4365]], "relaxed_in": "r²SCAN", "starting_structure": "a calculated one from the Materials Project"}, "ground_state": {"method": "r²SCAN", "program": "dft", "energy_above_hull_meV_per_atom": 0, "magnetic_order": "none"}, "notes_on_the_results": {"notes": ["Without the coupling, neither edge is a threefold level that lies clear of the other bands, so no split-off energy is given.", "Spins at the valence edge: the band's two branches lie within 1 meV of each other. Near the zone-boundary point k = (0.5, 0, −0.5) they have no splitting that is linear in k, or one with a coefficient under 0.05 eV Å.", "Spins at the conduction edge: the band's two branches lie within 1 meV of each other. Near Γ they have no splitting that is linear in k, or one with a coefficient under 0.05 eV Å. The fit gives about 0.023, which is too small to be resolved here."]}, "run_times": {"this_property": ["r²SCAN+SOC single point with band energies (28 atoms, 24 k-points, with a search for the band edges over many further k-points): 2.5 min on 16 vCPUs (AMD EPYC)."]}}